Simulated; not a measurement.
{"material": "amorphous Ge₁₆Te₄₂Se₂₉S₁₃", "nominal_atomic_percent": {"Ge": 16.0, "S": 13.0, "Se": 29.0, "Te": 42.0}, "how_its_cells_were_made": "A learned potential (a NEP) cooled 6 melts of about 100 atoms (starting temperature 1200 K) at 0.7 K/ps, under 0.3 GPa, and another, PET-MAD, annealed them. VASP, in r²SCAN+rVV10 without spin, then relaxed each glass's atoms and volume at 0 K. The melts were cooled under a load, which was chosen to bring six trial glasses near their measured densities. So fast a quench leaves more disorder than a real glass has, and the composition may really crystallise or unmix.", "cell": "Number 2 of 6. One cell's values scatter about the glass's.", "atoms_in_the_cell": {"Ge": 16, "S": 13, "Se": 29, "Te": 42}, "structure": {"method": "A learned potential's quench, last relaxed in r²SCAN+rVV10 by our DFT code.", "cubic_cell_side_angstrom": 14.877, "positions_angstrom": {"Ge": [[0.22, 9.63, 9.69], [12.16, 3.58, 2.44], [11.57, 13.49, 8.32], [6.01, 4.9, 3.49], [10.88, 1.43, 10.36], [9.27, 12.49, 6.05], [8.12, 12.31, 2.8], [14.68, 6.95, 8.27], [14.39, 10.19, 2.66], [14.12, 13.15, 0.91], [13.28, 6.88, 2.4], [11.23, 11.51, 1.7], [12.21, 4.97, 10.37], [0.1, 7.39, 4.79], [14.56, 1.1, 1.57], [9.84, 10.57, 8.95]], "S": [[13.39, 14.4, 2.63], [9.95, 13.34, 2.06], [11.51, 12.76, 6.23], [13.63, 5.03, 8.61], [8.32, 11.9, 8.0], [13.45, 2.84, 0.77], [0.19, 14.79, 14.61], [1.26, 7.63, 9.82], [1.05, 6.33, 6.5], [12.61, 11.3, 3.45], [11.67, 11.69, 9.65], [13.46, 14.62, 8.8], [5.07, 4.06, 1.58]], "Se": [[13.4, 3.69, 4.47], [0.57, 6.0, 2.91], [12.94, 0.36, 10.88], [13.56, 8.99, 7.96], [1.51, 11.41, 8.93], [6.92, 11.46, 0.95], [11.64, 5.64, 1.31], [9.81, 0.17, 8.64], [12.61, 7.5, 4.62], [4.29, 5.96, 4.68], [0.96, 11.65, 1.48], [9.94, 9.57, 1.49], [7.59, 1.37, 0.35], [7.44, 1.89, 11.32], [8.65, 10.05, 10.94], [13.71, 8.69, 0.96], [8.83, 10.77, 4.48], [12.39, 12.08, 14.57], [13.97, 10.01, 11.77], [11.26, 7.12, 10.86], [10.12, 2.53, 2.93], [10.45, 3.61, 9.5], [0.85, 9.63, 4.57], [12.91, 3.93, 12.31], [1.54, 1.88, 2.91], [10.34, 8.75, 7.51], [4.77, 1.47, 7.14], [6.6, 13.82, 3.84], [6.82, 2.86, 4.48]], "Te": [[4.56, 11.61, 1.84], [6.46, 13.13, 12.39], [9.46, 0.86, 12.49], [5.57, 9.27, 13.02], [13.21, 7.69, 12.46], [0.47, 5.11, 12.77], [11.62, 2.78, 6.02], [3.09, 3.2, 6.31], [14.6, 0.22, 5.72], [5.14, 12.29, 10.07], [1.9, 0.3, 9.49], [8.33, 14.83, 5.44], [7.96, 6.61, 3.15], [6.87, 7.43, 0.77], [9.08, 12.6, 11.68], [4.62, 11.57, 5.93], [7.96, 6.53, 9.55], [4.08, 2.07, 13.06], [5.72, 5.17, 8.75], [3.09, 9.62, 7.18], [0.76, 2.15, 7.45], [10.1, 5.16, 6.07], [3.65, 14.23, 13.72], [7.85, 3.76, 6.71], [5.32, 5.22, 13.08], [2.92, 14.68, 3.14], [4.25, 1.69, 9.66], [8.94, 3.43, 0.8], [2.73, 6.35, 14.39], [4.71, 9.15, 10.46], [7.86, 4.35, 12.06], [8.99, 6.89, 13.89], [3.98, 8.96, 2.36], [4.01, 6.08, 10.77], [9.68, 9.58, 13.73], [3.04, 9.1, 14.16], [7.93, 8.05, 7.16], [1.74, 3.12, 14.21], [2.74, 12.84, 11.47], [1.83, 13.39, 5.47], [4.99, 8.72, 5.1], [5.54, 1.74, 1.93]]}}, "density": {"method": "The volume that VASP's r²SCAN+rVV10 gave after the learned potential's quench.", "known_error": "It was about 4% under the measured density in 32 chalcogenide glasses and films.", "g_per_cm3": 4.65}, "thermal_conductivity": {"method": "Calculated by the harmonic theory of Allen and Feldman, in r²SCAN+rVV10 without spin, by our plane-wave PAW DFT code. That relaxed the cell's atoms again at its volume, to 0.003 eV/Å, and found its force constants by perturbation theory, at 300 eV and Γ. They were interpolated to 4×4×4 wavevectors, with the long-ranged forces of the Born charges. A mode's diffusivity sums its couplings to the others by the heat flux, and we gave that sum's delta function a Gaussian's standard deviation of 0.35 meV, which is four spacings of the lower half of the modes. The modes have Bose–Einstein statistics, and the structure is frozen at every temperature. Anharmonicity, the long free paths of sound waves, any electrons' heat and a film's interfaces are left out.", "known_error": "It usually reads low, and it failed its check on changes. For about 35 chalcogenide glasses and films at room temperature, it gave a median of about 0.75 of the measured value, and 0.6 to 1.15 for eight in ten. Most bulk selenides read about 0.7, as did Ge₂Sb₂Te₅, the best-measured film, while one laboratory's films and two Te-rich glasses mostly read high. It followed the changes among bulk Ge–Ga–Se glasses, but among like tellurides it did worse than assuming none. Other temperatures are unchecked, and many such glasses soften or crystallise below 600 K.", "at_300_k_w_per_m_k": 0.118, "along_x_y_and_z_at_300_k_w_per_m_k": [0.101, 0.141, 0.11], "by_temperature_w_per_m_k": {"100 K": 0.109, "150 K": 0.114, "200 K": 0.116, "250 K": 0.117, "300 K": 0.118, "400 K": 0.118, "500 K": 0.118, "600 K": 0.119}}, "dielectric_response": {"method": "Perturbation theory in r²SCAN+rVV10 by our DFT code, on one shifted k-point, with the ions' part from the harmonic modes at Γ. One soft mode can dominate that part in a cell.", "known_error": "These weren't checked against measurements, and defect levels in a quenched cell's gap can inflate them. In 99 chalcogenide cells the electronic constant was a median 6% above that of a method in VASP, and the static one 9%. In this cell, the program warned that the k-points may be too few for this response.", "electronic_dielectric_constant": 10.0, "static_dielectric_constant": 19.3, "mean_born_charges_e": {"Ge": 2.69, "S": -1.59, "Se": -1.22, "Te": 0.31}}, "run_times": ["r²SCAN+rVV10 relaxation, perturbation theory with a field and Allen–Feldman sums in our DFT code (100 atoms): 1,056 s on 16 vCPUs (AMD EPYC)."]}